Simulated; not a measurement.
{"series": "A vacancy of O, in a stack of amorphous Ta₂O₅ between TiN(001) electrodes, by its depth", "what_changes": "its depth", "about": "These values are gathered from the members' own records, and the series may have further members that aren't given here. A pair of members is compared in the methods that have both. The methods disagree on it if two put it in opposite orders, each by more than any stated margin, and it's otherwise too close to tell if one is within that margin. Signs are counted likewise. A percentage is null where the mean size is within the margin. Agreement between methods doesn't show that they're right.", "quantities": [{"quantity": "the formation energy at the electrode's Fermi level, with atoms from their elements, in eV", "methods_and_checks": ["Plane-wave PAW DFT, with waves that fade out about a cutoff of 510 eV and end at 561, a shifted 2×2×1 k-mesh and 0.2 eV of Gaussian smearing, extrapolated to none. The meta-GGA r²SCAN relaxed all the atoms, and so did the screened hybrid HSE06 for a defect that was put over 3.5 Å into the oxide. The other values, with the meta-GGA LAK's and the GGA PBEsol's, are single points on r²SCAN's structures. Each functional's last run had a search for lower electronic states, and a free spin unless a note says otherwise. A hybrid gives the oxide the widest gap of these, and is the least suited to the metal. Against 10 measured barriers for electrons, in stacks with stoichiometric interfaces, HSE06 was 1.34 eV off on average (42% of their size), mostly too low. That failed our check, as it did no better between like cases than predicting no change. Against 8 measured barriers for electrons, in stacks with oxidised interfaces, HSE06 was 0.80 eV off on average (25% of their size), mostly too low. That failed our check, as it did no better between like cases than predicting no change. A defect's shift of the barrier had the measured sign in 9 of 9 cases in HSE06, as a median over sites, though 7 of those medians were under 0.1 eV. No formation energy or size of a shift was checked. The members also differ in their sites' own bonding. The cell is neutral, so any charge on the defect comes from the electrodes, whose Fermi level sets it. Every value is for this cell's 8.6 × 10¹³ defects per cm², with no correction to a lone defect. Inside the oxide that density favours smaller charges, lowers a positive defect's levels and raises a negative one's. No value has vibrations or temperature."], "members": [{"member": "2.1 Å from the electrode's outer plane at interface 1, where O206 had two Ta and one Ti", "note": "In LAK, r²SCAN and PBEsol the oxide's inner atoms hold a little charge at the Fermi level, in the tails of the electrode's states or in states of their own.", "HSE06": 5.71, "LAK": 6.1, "r²SCAN": 6.01, "PBEsol": 5.65}, {"member": "3.9 Å from the electrode's outer plane at interface 1, in the amorphous Ta₂O₅, where O138 had two Ta", "note": "In LAK and r²SCAN the oxide's inner atoms hold a little charge at the Fermi level, in the tails of the electrode's states or in states of their own.", "HSE06": 5.41, "LAK": 5.39, "r²SCAN": 5.55}, {"member": "5.1 Å from the electrode's outer plane at interface 1, in the amorphous Ta₂O₅, where O170 had three Ta", "note": "Its charge state is +2 in HSE06 and r²SCAN and +1 in LAK. In HSE06 the bonding also changed over 5 Å from the defect (Ta141–O209 and O179–Ta184), which is particular to this model, and the bands' shifts include that dipole. Atoms there moved by up to 1.1 Å, so in another cell the energy could differ by half an eV or more. In LAK and r²SCAN the oxide's inner atoms hold a little charge at the Fermi level, in the tails of the electrode's states or in states of their own. In LAK charge +2 is only 0.06 eV higher.", "HSE06": 5.39, "LAK": 6.41, "r²SCAN": 6.01}, {"member": "7.4 Å from the electrode's outer plane at interface 1, in the amorphous Ta₂O₅, where O158 had two Ta", "note": "Its charge state is 0 in HSE06, LAK and r²SCAN. In LAK and r²SCAN the oxide's inner atoms hold a little charge at the Fermi level, in the tails of the electrode's states or in states of their own. In HSE06 the spins of far atoms differ from the clean stack's, which adds noise to that energy.", "HSE06": 5.92, "LAK": 5.98, "r²SCAN": 6.13}, {"member": "9.0 Å from the electrode's outer plane at interface 1, in the amorphous Ta₂O₅, where O267 had three Ta", "note": "Its charge state is 0 in HSE06, LAK and r²SCAN. It's only metastable here: a relaxation in which the vacancy hopped or its surroundings rebonded gave a lower formation energy, of about 5.33 eV in r²SCAN. In HSE06 and r²SCAN the bonding also changed over 5 Å from the defect (O214–Ta228), which is particular to this model, and the bands' shifts include that dipole. In LAK and r²SCAN the oxide's inner atoms hold a little charge at the Fermi level, in the tails of the electrode's states or in states of their own.", "HSE06": 5.08, "LAK": 5.56, "r²SCAN": 5.43}, {"member": "2.1 Å from the electrode's outer plane at interface 2, where O248 had two Ta and one Ti", "note": "In HSE06, LAK, r²SCAN and PBEsol the oxide's inner atoms hold a little charge at the Fermi level, in the tails of the electrode's states or in states of their own.", "HSE06": 6.01, "LAK": 6.28, "r²SCAN": 6.23, "PBEsol": 5.87}], "agreement": {"margin": 0.05, "all methods": {"on_each_member's_sign": {"agree": 6, "disagree": 0}, "on_each_pair's_order": {"agree": 9, "disagree": 5, "too_close_to_tell": 1}}, "LAK against HSE06": {"on_each_member's_sign": {"agree": 6, "disagree": 0}, "on_each_pair's_order": {"agree": 9, "disagree": 5, "too_close_to_tell": 1}, "mean_difference": 0.367, "mean_absolute_difference_as_percent_of_the_mean_size": 6.7, "mean_absolute_difference_in_changes_between_members_as_percent_of_their_mean_size": 100.6}, "r²SCAN against HSE06": {"on_each_member's_sign": {"agree": 6, "disagree": 0}, "on_each_pair's_order": {"agree": 13, "disagree": 0, "too_close_to_tell": 2}, "mean_difference": 0.307, "mean_absolute_difference_as_percent_of_the_mean_size": 5.5, "mean_absolute_difference_in_changes_between_members_as_percent_of_their_mean_size": 44.3}, "PBEsol against HSE06": {"on_each_member's_sign": {"agree": 2, "disagree": 0}, "on_each_pair's_order": {"agree": 1, "disagree": 0}, "mean_difference": -0.1, "mean_absolute_difference_as_percent_of_the_mean_size": 1.7, "mean_absolute_difference_in_changes_between_members_as_percent_of_their_mean_size": 26.7}}}, {"quantity": "the shift of the electron barrier at the nearer interface, in eV", "methods_and_checks": ["Plane-wave PAW DFT, with waves that fade out about a cutoff of 510 eV and end at 561, a shifted 2×2×1 k-mesh and 0.2 eV of Gaussian smearing, extrapolated to none. The meta-GGA r²SCAN relaxed all the atoms, and so did the screened hybrid HSE06 for a defect that was put over 3.5 Å into the oxide. The other values, with the meta-GGA LAK's and the GGA PBEsol's, are single points on r²SCAN's structures. Each functional's last run had a search for lower electronic states, and a free spin unless a note says otherwise. A hybrid gives the oxide the widest gap of these, and is the least suited to the metal. Against 10 measured barriers for electrons, in stacks with stoichiometric interfaces, HSE06 was 1.34 eV off on average (42% of their size), mostly too low. That failed our check, as it did no better between like cases than predicting no change. Against 8 measured barriers for electrons, in stacks with oxidised interfaces, HSE06 was 0.80 eV off on average (25% of their size), mostly too low. That failed our check, as it did no better between like cases than predicting no change. A defect's shift of the barrier had the measured sign in 9 of 9 cases in HSE06, as a median over sites, though 7 of those medians were under 0.1 eV. No formation energy or size of a shift was checked. The members also differ in their sites' own bonding. The cell is neutral, so any charge on the defect comes from the electrodes, whose Fermi level sets it. Every value is for this cell's 8.6 × 10¹³ defects per cm², with no correction to a lone defect. Inside the oxide that density favours smaller charges, lowers a positive defect's levels and raises a negative one's. No value has vibrations or temperature."], "members": [{"member": "2.1 Å from the electrode's outer plane at interface 1, where O206 had two Ta and one Ti", "note": "In LAK, r²SCAN and PBEsol the oxide's inner atoms hold a little charge at the Fermi level, in the tails of the electrode's states or in states of their own.", "HSE06": -0.16, "LAK": -0.15, "r²SCAN": -0.16, "PBEsol": -0.15}, {"member": "3.9 Å from the electrode's outer plane at interface 1, in the amorphous Ta₂O₅, where O138 had two Ta", "note": "In LAK and r²SCAN the oxide's inner atoms hold a little charge at the Fermi level, in the tails of the electrode's states or in states of their own.", "HSE06": 0.01, "LAK": 0.01, "r²SCAN": 0.0}, {"member": "2.1 Å from the electrode's outer plane at interface 2, where O248 had two Ta and one Ti", "note": "In HSE06, LAK, r²SCAN and PBEsol the oxide's inner atoms hold a little charge at the Fermi level, in the tails of the electrode's states or in states of their own.", "HSE06": -0.06, "LAK": -0.04, "r²SCAN": -0.05, "PBEsol": -0.06}], "agreement": {"margin": 0.02, "all methods": {"on_each_member's_sign": {"agree": 2, "disagree": 0, "too_close_to_tell": 1}, "on_each_pair's_order": {"agree": 3, "disagree": 0}}, "LAK against HSE06": {"on_each_member's_sign": {"agree": 2, "disagree": 0, "too_close_to_tell": 1}, "on_each_pair's_order": {"agree": 3, "disagree": 0}, "mean_difference": 0.01, "mean_absolute_difference_as_percent_of_the_mean_size": 13.0, "mean_absolute_difference_in_changes_between_members_as_percent_of_their_mean_size": 11.8}, "r²SCAN against HSE06": {"on_each_member's_sign": {"agree": 2, "disagree": 0, "too_close_to_tell": 1}, "on_each_pair's_order": {"agree": 3, "disagree": 0}, "mean_difference": 0.0, "mean_absolute_difference_as_percent_of_the_mean_size": 8.7, "mean_absolute_difference_in_changes_between_members_as_percent_of_their_mean_size": 11.8}, "PBEsol against HSE06": {"on_each_member's_sign": {"agree": 2, "disagree": 0}, "on_each_pair's_order": {"agree": 1, "disagree": 0}, "mean_difference": 0.005, "mean_absolute_difference_as_percent_of_the_mean_size": 4.5, "mean_absolute_difference_in_changes_between_members_as_percent_of_their_mean_size": 10.0}}}]}